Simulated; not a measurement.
{"formula": "ZnInAsSe", "space_group": "R3m", "property": "Bader charges", "method": {"name": "r²SCAN+rVV10, with Bader's analysis of the density", "program": "our DFT code", "known_error": "In our tests on over 100 crystals, our DFT code's and VASP's mean charges of an element differed by 0.01 e in the median, and by about 0.3 e at most, in perchlorates, where our DFT code's match a calculation with all the electrons."}, "notes": ["A Bader charge is not an oxidation state: in a salt it's usually smaller, and in an alloy it also counts how the atoms share the space.", "Our own script averages the atoms' charges, and gives any maximum of the density on a bond between two like atoms of a non-metal or metalloid to those atoms."], "caution": "The crystal's structure or ground state is in some doubt; see the notes after the results.", "values": {"mean_charges_e": {"Zn": 0.77, "In": 0.9, "As": -0.83, "Se": -0.84}, "mean_basin_volumes_Å3": {"Zn": 15.9, "In": 22.1, "As": 30.7, "Se": 33.3}}, "structure": {"cell": {"a": 4.174, "c": 20.265}, "sites": [["Zn", "3a", 0, 0, 0], ["In", "3a", 0, 0, 0.4972], ["As", "3a", 0, 0, 0.1194], ["Se", "3a", 0, 0, 0.6281]], "relaxed_in": "r²SCAN+rVV10", "starting_structure": "a calculated one from the Alexandria database"}, "ground_state": {"method": "r²SCAN+rVV10", "program": "our DFT code", "energy_above_hull_meV_per_atom": 49, "magnetic_order": "none"}, "notes_on_the_results": {"notes": ["The remaining notes are on the crystal's structure and ground state.", "At its size, the gap in r²SCAN+rVV10 is typically 20 to 40% too narrow, by our tests, and can be under half the real one."]}, "run_times": {"this_property": ["Our DFT code, r²SCAN+rVV10 single point with Bader charges (4 atoms, 392 k-points): 10 s on 4 vCPUs (AMD EPYC)."]}}